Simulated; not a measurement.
{"formula": "Rb2SbF5", "space_group": "Cmcm", "property": "Mössbauer parameters", "of": {"nucleus": "121Sb"}, "method": {"name": "r²SCAN", "program": "dft", "known_error": "In our tests its isomer shifts missed 16 measured ones by 0.5 mm/s on average, and its quadrupole couplings missed 83 measured ones of various elements, three of them Sb's, by 10% in the median."}, "notes": ["The parameters are for atoms at rest. Velocities are for the γ ray of 37.13 keV. The coupling is eQVzz, for the ground level's tabulated quadrupole moment Q of −543 mb (Stone, IAEA, INDC(NDS)-0833, 2021).", "The isomer shift is against InSb, from the density at the nucleus by a straight line that is fitted to the measured shifts of 16 sites. In our tests that line put InSb itself at +0.47 mm/s, and not at zero. How well it ranks similar crystals hasn't been tested.", "Spin–orbit coupling is left out, which can move the gradients at and beside Sb. In our tests it moved some heavy elements' by next to nothing, and Bi's in Bi₂Se₃ by over half.", "The remaining notes are on the crystal's structure and ground state.", "The gap of a halide in r²SCAN is typically 25 to 35% too narrow, by our tests."], "structure": {"cell": {"a": 6.403, "b": 13.658, "c": 6.821}, "sites": [["Rb", "4c", 0, 0.0572, 0.25], ["Rb", "4c", 0, 0.7415, 0.25], ["Sb", "4c", 0, 0.411, 0.25], ["F", "4c", 0, 0.2673, 0.25], ["F", "16h", 0.2317, 0.3829, 0.0417]], "relaxed_in": "r²SCAN", "starting_structure": "a calculated one from the Materials Cloud three-dimensional crystals database, as copied in the data set Massive Atomic Diversity"}, "values": {"sites": {"Sb": {"isomer_shift_mm_per_s": -4.63, "quadrupole_coupling_mm_per_s": 13.48, "Vzz_1e21_V_per_m2": -30.8, "asymmetry": 0.08, "Vzz_axis": "along b (towards a neighbouring F)"}}}, "ground_state": {"method": "r²SCAN", "program": "dft", "energy_above_hull_meV_per_atom": 0, "magnetic_order": "none"}, "notes_on_the_results": {"notes": ["By Löwdin's projections, Sb's valence shell holds 1.69 s and 1.64 p electrons, of which the p orbital along the axis of Vzz holds 0.73 electrons, and the two across it 0.45 each on average. These counts move charge from anions to cations, so they compare only between sites with like neighbours, and to about 0.03 electron. In our tests such counts followed large changes of a gradient, but not always those of about 10%. In a few test crystals an s electron was worth about −19 mm/s of shift, and a p electron +1."]}, "run_times": {"this_property": ["r²SCAN single point with electric field gradients (16 atoms, 144 k-points): 28 s on 4 vCPUs (AMD EPYC).", "r²SCAN single point (16 atoms, 144 k-points): 24 s on 4 vCPUs (AMD EPYC).", "Together these used 3.5 vCPU-minutes."]}}